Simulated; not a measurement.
{"formula": "TaV2Sn", "space_group": "P4/mmm", "property": "plasma frequency and Fermi velocity", "method": {"name": "r²SCAN", "program": "The DFT code and BoltzTraP2 26.3.1", "known_error": "In our tests on 28 metals, its plasma frequencies missed the measured ones by 13% in the median and were mostly too high, most of all in the magnets Fe and FeSn, at 1.7 and 2.6 times the measured."}, "notes": ["BoltzTraP2 interpolated the bands from 360 irreducible k-points. The sums over the Fermi surface are at 300 K, without spin–orbit coupling. The plasma frequency is Drude's, unscreened. All electrons are taken to have one mean free path λ, which isn't calculated. Correlations that make electrons heavier are left out.", "These are the figures of the magnetic order that is given, and can change much with that order.", "The remaining notes are on the crystal's structure and ground state.", "r²SCAN can give a metal moments that are too large, or that the real one lacks, and can choose the wrong order."], "structure": {"cell": {"a": 4.367, "c": 3.446}, "sites": [["Ta", "1a", 0, 0, 0], ["V", "2e", 0, 0.5, 0.5], ["Sn", "1c", 0.5, 0.5, 0]], "relaxed_in": "r²SCAN", "starting_structure": "a calculated one from the Alexandria database"}, "values": {"plasma_frequency_eV": 3.08, "rms_fermi_velocity_1e5_m_per_s": 2.79, "resistivity_times_mean_free_path_1e-16_ohm_m2": 15.6, "lowest_plasma_frequency_eV": 3.02, "highest_plasma_frequency_eV": 3.21, "resistivity_times_mean_free_path_along_best_axis_1e-16_ohm_m2": 15.4, "resistivity_times_mean_free_path_along_worst_axis_1e-16_ohm_m2": 15.8}, "ground_state": {"method": "r²SCAN", "program": "dft", "energy_above_hull_meV_per_atom": 35, "magnetic_order": "antiferromagnetic"}, "notes_on_the_results": {"notes": ["The plasma frequency is 3.02 eV in the ab plane and 3.21 along c, with a root mean square of 3.08. On their own k-mesh, these sums have 0.77 states per eV and atom at the Fermi level.", "The resistivity times λ is 15.8 × 10⁻¹⁶ Ω m² in the ab plane and 15.4 along c, with a harmonic mean of 15.6."]}, "run_times": {"this_property": ["r²SCAN single point with band energies, 5 runs (8 atoms, 640 k-points, spin-polarised): from 10 s (bands at 72 k-points) to 24 s (bands at 320 k-points) on 16 vCPUs, summing to 84 s.", "BoltzTraP2, band interpolation and Boltzmann transport, 3 runs (8 atoms): from 2 s (8 bands, 72 irreducible k-points) to 3 s (10 bands, 360 irreducible k-points) on 4 vCPUs (AMD EPYC), summing to 8 s.", "Together these used 23 vCPU-minutes."]}}